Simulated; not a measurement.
{"formula": "CrTi2S6", "space_group": "C2/m", "property": "magnetic ground state among collinear orders", "method": {"name": "r²SCAN+rVV10", "program": "dft", "known_error": "On metals of V to Ni other than oxides and halides in our tests, it told rightly whether a magnet has a net moment or is an antiferromagnet in 82 of 96, made strong magnets' net moments 14% too large on average, and gave moments to 13 of 22 that have no magnetic order. Its competing phases and elements may have used any of our builds. Put on one zero, their energies agreed within 0.13 meV per atom in nine of ten, but about one magnetic run in fifty ended in another state."}, "notes": ["The moments are spins alone, and a site's is that within a sphere whose radius is about 0.4 of its atom's shortest bond.", "A label such as S1 counts that element's sites, in the structure's order.", "The polarisation is averaged over about 0.1 eV.", "Moments that are too large can reverse the polarisation's sign, as they do in iron.", "In our tests, without rVV10, r²SCAN made most magnetic metals' net moments too large, a few by over half. A weak moment can be several times too large, and even a large one may not be real.", "Without a U, r²SCAN+rVV10 can turn an insulating sulfide or selenide with moments into a metal, as r²SCAN did GaV₄S₈ in our tests, though most such metals had no gap in HSE06 either."], "caution": "Some of these results are doubtful; see the notes after them.", "values": {"magnetic_order": "ferromagnetic", "kind_of_order_is_decided_in_this_method": false, "net_moment_μB_per_formula_unit": 2.33, "magnetisation_T": 0.16, "site_moments_μB": {"Cr": 2.45, "Ti": 0.06, "S1": -0.07, "S2": -0.06, "S3": -0.09}, "spin_polarisation_at_fermi_level_percent": 34, "list_of_orders": [{"order": "spins opposed in none of the Cr–Cr pairs at 3.38 Å, all at 7.03 Å and all at 7.82 Å", "energy_meV_per_magnetic_atom": -0.3}, {"order": "parallel spins", "energy_meV_per_magnetic_atom": 0}, {"order": "spins opposed in none of the Cr–Cr pairs at 3.38 Å, half at 7.03 Å and none at 7.82 Å", "energy_meV_per_magnetic_atom": 16.3}, {"order": "spins opposed in half of the Cr–Cr pairs at 3.38 Å, none at 7.03 Å and 1/4 at 7.82 Å", "energy_meV_per_magnetic_atom": 35}, {"order": "spins opposed in all of the Cr–Cr pairs at 3.38 Å, all at 7.03 Å and half at 7.82 Å", "energy_meV_per_magnetic_atom": 64}]}, "structure": {"cell": {"a": 15.277, "b": 3.379, "c": 7.028, "beta": 108}, "sites": [["Cr", "2a", 0, 0, 0], ["Ti", "4i", 0.338, 0, 0.6728], ["S", "4i", 0.1628, 0, 0.0844], ["S", "4i", 0.169, 0, 0.5775], ["S", "4i", 0.5, 0, 0.7615]], "relaxed_in": "r²SCAN+rVV10", "starting_structure": "a calculated one from the Alexandria database"}, "ground_state": {"method": "r²SCAN+rVV10", "program": "dft", "energy_above_hull_meV_per_atom": 63}, "notes_on_the_results": {"notes": ["By their coarse meshes of k-points, the list's energies can be several meV off.", "The magnetic order is undecided, since the lowest states are too close to rank with confidence. One of them has opposed spins and no net moment, and the values are for another.", "This is the lowest state found from 14 collinear starts. The list's distances and energies, per Cr, are from rougher runs with fewer k-points, on the structure relaxed from parallel spins. With the two compared states relaxed and with the full k-points, the best other state lies 0.3 meV per Cr higher. The list leaves out further states, from +35 up."]}}